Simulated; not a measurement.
{"formula": "MgTl2Po2", "space_group": "Ibam", "property": "Bader charges", "method": {"name": "r²SCAN+rVV10, with Bader's analysis of the density", "program": "our DFT code", "known_error": "In our tests on over 100 crystals, our DFT code's and VASP's mean charges of an element differed by 0.01 e in the median, and by about 0.3 e at most, in perchlorates, where our DFT code's match a calculation with all the electrons."}, "notes": ["A Bader charge is not an oxidation state: in a salt it's usually smaller, and in an alloy it also counts how the atoms share the space.", "Our own script averages the atoms' charges, and gives any maximum of the density on a bond between two like atoms of a non-metal or metalloid to those atoms.", "The values leave out spin–orbit coupling.", "The remaining notes are on the crystal's structure and ground state.", "Nearly all the compounds of Po from which the hull is built are copies of like elements' compounds, so a missing competing phase is likelier than usual.", "The ground state's two gaps alone don't show whether spin–orbit coupling has inverted the bands.", "Without spin–orbit coupling, the gap in r²SCAN+rVV10 of a compound of Pb, Bi or Po can be far wider than the real one, as it is in PbTe and Bi₂Te₃.", "With spin–orbit coupling a gap in r²SCAN+rVV10 is usually too narrow, unless the bands are inverted, so it needn't be nearer the real one than the gap without."], "values": {"mean_charges_e": {"Mg": 1.55, "Tl": 0.36, "Po": -1.14}, "mean_basin_volumes_Å3": {"Mg": 7.4, "Tl": 34.9, "Po": 51.3}}, "structure": {"cell": {"a": 7.308, "b": 14.062, "c": 7.001}, "sites": [["Mg", "4a", 0, 0, 0.25], ["Tl", "8j", 0.1738, 0.3629, 0], ["Po", "8j", 0.2149, 0.1203, 0]], "relaxed_in": "r²SCAN+rVV10", "starting_structure": "a guess, made by putting other elements into another crystal's structure, with its cell estimated from like compounds, by learned potentials and a fit to DFT's volumes"}, "ground_state": {"method": "r²SCAN+rVV10", "program": "our DFT code", "energy_above_hull_meV_per_atom": 18, "magnetic_order": "none"}, "run_times": {"this_property": ["Our DFT code, r²SCAN+rVV10 single point with Bader charges (10 atoms, 135 k-points): 67 s on 4 vCPUs (Intel Xeon)."]}}